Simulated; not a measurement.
{"formula": "Sc7NCl12", "space_group": "R-3", "property": "electric field gradients and quadrupole couplings", "method": {"name": "r²SCAN", "program": "dft", "known_error": "In our tests on 74 crystals, none a known magnet or with a U, 83 quadrupole couplings lay typically 10% from the measured ones, but small ones can be far off, and in four salts with nearly degenerate d orbitals Fe's Mössbauer splittings were mostly 1.6 to 3 times too large."}, "notes": ["The gradients are for atoms at rest. Vzz is the tensor's principal value of largest size. A coupling is the size of eQVzz/h, for the isotope's tabulated quadrupole moment Q (Stone, IAEA, INDC(NDS)-0833, 2021). A site's number counts its element's sites in the structure's order.", "The gradients are those of the magnetic state, whose order, uneven filling of the orbitals or slight distortion can give a site a gradient or an asymmetry that the structure's symmetry forbids. Where it makes a site's atoms differ, the largest is given. An NQR line leaves out the hyperfine field of that order, which would split it.", "The remaining notes are on the crystal's structure and ground state.", "Without a U, r²SCAN can turn an insulating oxide or halide with moments into a metal.", "r²SCAN can give a metal moments that are too large, or that the real one lacks, and can choose the wrong order."], "caution": "Some of these results are doubtful; see the notes after them.", "structure": {"cell": {"a": 12.966, "c": 8.782}, "sites": [["Sc", "3a", 0, 0, 0], ["Sc", "18f", 0.0432, 0.1581, 0.3574], ["N", "3b", 0, 0, 0.5], ["Cl", "18f", 0.0242, 0.5859, 0.1625], ["Cl", "18f", 0.0499, 0.1786, 0.8313]], "relaxed_in": "r²SCAN", "starting_structure": "a calculated one from the Materials Project"}, "values": {"sites": {"Sc1": {"Vzz_1e21_V_per_m2": -1.98, "asymmetry": 0.0, "isotope": "45Sc", "quadrupole_coupling_size_MHz": 10.5, "highest_NQR_line_MHz": 2.26}, "Sc2": {"Vzz_1e21_V_per_m2": -1.5, "asymmetry": 0.97, "isotope": "45Sc", "quadrupole_coupling_size_MHz": 7.98, "highest_NQR_line_MHz": 1.54}, "N": {"Vzz_1e21_V_per_m2": 0.0}, "Cl1": {"Vzz_1e21_V_per_m2": -6.99, "asymmetry": 0.93, "Vzz_axis": "at 89° to its shortest bond (to Sc)", "isotope": "35Cl", "quadrupole_coupling_size_MHz": 13.8, "highest_NQR_line_MHz": 7.84}, "Cl2": {"Vzz_1e21_V_per_m2": -1.37, "asymmetry": 0.74, "Vzz_axis": "at right angles to c", "isotope": "35Cl", "quadrupole_coupling_size_MHz": 2.7, "highest_NQR_line_MHz": 1.47}}}, "ground_state": {"method": "r²SCAN", "program": "dft", "energy_above_hull_meV_per_atom": 0, "magnetic_order": "ferrimagnetic"}, "notes_on_the_results": {"notes": ["By Löwdin's projections, Cl1's p orbital along the axis of Vzz holds 1.91 electrons, and the two across it 1.80 each on average; Cl2's p orbital along the axis of Vzz holds 1.82 electrons, and the two across it 1.80 each on average. These counts move charge from anions to cations, so they compare only between sites with like neighbours, and to about 0.03 electron. In our tests an imbalance of under 0.2 electron followed the gradient poorly.", "At N, Vzz is under 0.005 in size, and is counted as zero.", "At Sc1 and Sc2, a coarser mesh of k-points may change the gradient by up to a quarter, or by 0.04 × 10²¹ V/m² where it is small.", "Where the asymmetry is near 1, Vzz's sign and axis say little."]}, "run_times": {"this_property": ["r²SCAN single point with electric field gradients, 2 runs (20 atoms, spin-polarised): 45 s (6×6×6 k-mesh) and 1.9 min (425 k-points) on 16 vCPUs (AMD EPYC).", "r²SCAN single point (20 atoms, 6×6×6 k-mesh, spin-polarised): 49 s on 16 vCPUs (AMD EPYC).", "Together these used 55 vCPU-minutes."]}}